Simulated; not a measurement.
{"formula": "Sc4AuSnN", "space_group": "Cmcm", "property": "Mössbauer parameters", "of": {"nucleus": "119Sn"}, "method": {"name": "r²SCAN", "program": "dft", "known_error": "In our tests its isomer shifts missed 27 measured ones by 0.12 mm/s on average, and its splittings were typically a quarter off, and too large for tin(II)."}, "notes": ["The parameters are for atoms at rest. Velocities are for the γ ray of 23.87 keV. The splitting has the sign of eQVzz, for the excited level's tabulated quadrupole moment Q of −132 mb (Stone, IAEA, INDC(NDS)-0833, 2021).", "The isomer shift is against CaSnO₃ or SnO₂, from the density at the nucleus by a straight line that is fitted to the measured shifts of 27 sites. How well it ranks similar crystals hasn't been tested.", "Spin–orbit coupling is left out, which can move the gradients at and beside Au and Sn. In our tests it moved some heavy elements' by next to nothing, and Bi's in Bi₂Se₃ by over half."], "structure": {"cell": {"a": 6.193, "b": 14.28, "c": 6.177}, "sites": [["Sc", "4c", 0, 0.0774, 0.25], ["Sc", "4c", 0, 0.4068, 0.25], ["Sc", "8d", 0.25, 0.25, 0], ["Au", "4c", 0, 0.8836, 0.25], ["Sn", "4c", 0, 0.6085, 0.25], ["N", "4c", 0, 0.25, 0.25]], "relaxed_in": "r²SCAN", "starting_structure": "a calculated one from the Alexandria database"}, "values": {"sites": {"Sn": {"isomer_shift_mm_per_s": 1.8, "quadrupole_splitting_mm_per_s": 0.29, "Vzz_1e21_V_per_m2": -3.51, "asymmetry": 0.07, "Vzz_axis": "along b (towards a neighbouring Sc)"}}}, "ground_state": {"method": "r²SCAN", "program": "dft", "energy_above_hull_meV_per_atom": 85, "magnetic_order": "none"}, "notes_on_the_results": {"notes": ["By Löwdin's projections, Sn's valence shell holds 1.43 s and 3.62 p electrons, of which the p orbital along the axis of Vzz holds 1.22 electrons, and the two across it 1.20 each on average. These counts move charge from anions to cations, so they compare only between sites with like neighbours, and to about 0.03 electron. In our tests an imbalance of under 0.2 electron followed the gradient poorly. In a few test crystals an s electron was worth about +3.6 mm/s of shift, and a p electron −0.4."]}, "run_times": {"this_property": ["r²SCAN single point with electric field gradients, 2 runs (14 atoms): 20 s (320 k-points) and 45 s (864 k-points) on 16 vCPUs (Intel Xeon).", "r²SCAN single point (14 atoms, 320 k-points): 27 s on 16 vCPUs (Intel Xeon).", "Together these used 25 vCPU-minutes."]}}